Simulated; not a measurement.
{"material": "amorphous SiO₂/largely crystalline HfO₂ with an oxide layer of Pr, at 3.6×10¹⁴ cations/cm²", "family": "thinner and thicker dipole layers between amorphous silica and largely crystalline hafnia", "design": {"dopant": "Pr", "codopant": null, "share": 50, "cations": 4}, "added_cations_1e14_per_cm2": {"Pr": 3.63}, "method": "Learned potentials made this structure. NEP89 quenched the two films, and PET-MAD relaxed them, and then, with every mass set to 25 u, melted the middle of the stack at 5000 K, held it at 3200 K for 4.5 ps, cooled it to 1400 K in 9 ps and then to 100 K, and relaxed it. r²SCAN in our DFT code at 500 eV (PAW, Γ point, dipole correction) then relaxed it for up to 12 steps, towards 0.12 eV/Å. Atoms tagged 0 stayed where the potentials put them, and those tagged 2 moved as one body. The undoped stacks' and crystalline oxides' values were calculated beforehand in our DFT code, with the same PAW files. A threshold shift is the vacuum step of a blank, which is the same stack with a layer of HfO₂, less this stack's. The learned potential is poor for open 4f shells, so it melted La in place of Pr, and only the DFT relaxation tells the two apart. There Pr is trivalent, with its 4f electrons held in the core, so their levels are left out of the gap. The blank's layer has as many cations as this one. What HSE06 adds to the blank is taken from a blank with eight. No cell was tested for whether bonds still join the silica to the hafnia.", "check_against_measurements": "At this dose the method failed its check. With La, Al and Y, mean shifts from the blank were 0.165 V off, where predicting no shift gives 0.166, though the three came out in the measured order. From the stack with no layer, which wasn't the check's zero, they were 0.05 V off. The measured values were interpolated or scaled from other doses, and the other elements and quantities are unchecked at this one. No measured shift was compared for Pr.", "limits": "There is no silicon channel, gate metal or fixed charge, and the layer was put at the interface by hand. The potentials have no explicit long-range electrostatics. PET-MAD's energies favour large dipoles more than r²SCAN's do, so it probably exaggerates differences between layers. The slab's free faces can set its gap. The melt's height is fixed by an assumed volume for each oxide, which the added thickness mostly repeats.", "note": "This is one small glass. Its step scatters from glass to glass by 0.6 to 1.2 V, depending on the layer, so only the mean of many is a prediction. A state's shares are as our DFT code divides it among the atoms, and another division would give other shares.", "caution": "Some of these results are doubtful; see the notes after them.", "zero_of_the_shifts": "The blank only adds HfO₂ to HfO₂, which should shift nothing, yet its vacuum step lies 0.21 ± 0.05 V from that of the stack with no layer, for an unknown cause. So the zero of these shifts is unsure by about that much, and those from the blank were mostly more negative than the measured ones.", "threshold_shift_of_all_cells_V": {"mean": -0.309, "standard_error": 0.072, "cells": 127, "mean_from_the_stack_with_no_layer": -0.095}, "r2SCAN": {"vacuum_step_hafnia_less_silica_eV": -0.935, "slab_gap_eV": 4.581, "highest_filled_state_shares": {"O": 0.95, "Si": 0.0, "Hf": 0.05, "Pr": 0.0}, "lowest_empty_state_shares": {"O": 0.41, "Si": 0.0, "Hf": 0.55, "Pr": 0.04}, "threshold_shift_V": -0.512, "largest_force_left_eV_per_angstrom": 0.088, "dopants": {"Pr": {"effective_coordination_number": 5.07, "oxygen_bond_angstrom": 2.361, "share_of_its_oxygens_on_Si": 0.67, "share_of_its_oxygens_on_Hf": 0.4}}, "Si_O_Si_bridges": 41, "oxygens_on_one_Si": 13, "O_O_bonds": 0}, "structure_from_the_learned_potentials": {"cell_angstrom": [10.5, 10.5, 28.0], "elements": "O Si O O O O Si O O O Si O O Si O O Si Si Si O O Si O O O Si Si O Si O O O Si O O Si Si O O Si O Si O Si O O O O Si Si O O Si O O Si O O Si O O O O O O O Si O O O Si O O O Hf O O O O O Hf O O Hf O O Hf O O O Hf O O O Hf O O O Hf O Hf O O O O O O O O O O O Hf O O Hf Hf Hf O O Hf O O Hf Hf Hf Hf Hf Hf Hf O O O Hf Hf Hf O O O O O O Hf O O O O Pr O Pr Pr Pr O O", "tags": "0100100010110011011101001011001101001001100010000001001000010111011011111122122211121122122121122121112221121222221121222221212221111111211112121111111111", "positions_angstrom": [[7.891, 5.193, 6.473], [9.437, 1.664, 10.388], [6.822, 0.282, 8.202], [1.609, 0.13, 8.153], [1.865, 1.599, 10.434], [0.536, 1.276, 6.031], [8.693, 3.921, 7.137], [8.406, 7.182, 8.174], [0.364, 8.963, 12.503], [0.491, 7.145, 8.066], [9.32, 4.512, 10.303], [7.887, 1.846, 9.991], [2.058, 3.404, 5.523], [9.74, 7.282, 9.112], [9.875, 6.026, 10.157], [6.89, 8.814, 10.141], [4.563, 2.6, 8.411], [9.45, 4.819, 13.284], [1.828, 3.75, 13.444], [0.604, 4.813, 13.051], [5.439, 8.671, 7.906], [9.682, 9.327, 11.508], [3.94, 5.146, 5.384], [1.858, 6.798, 5.793], [2.316, 7.002, 10.148], [4.308, 0.776, 6.082], [3.014, 7.658, 15.195], [9.643, 0.489, 11.471], [6.03, 9.64, 9.056], [7.02, 7.79, 6.0], [5.995, 10.138, 12.231], [3.895, 1.32, 12.019], [7.302, 1.797, 8.468], [9.764, 8.635, 10.026], [4.41, 7.724, 5.638], [0.564, 7.515, 6.47], [6.79, 8.768, 11.784], [9.622, 7.086, 5.842], [4.414, 2.258, 5.334], [3.102, 2.431, 11.128], [3.456, 9.308, 12.13], [1.221, 1.483, 8.955], [6.127, 2.892, 8.509], [3.434, 6.524, 6.12], [6.048, 7.513, 12.431], [3.928, 3.719, 7.457], [5.436, 10.142, 5.725], [4.317, 1.161, 7.674], [8.194, 6.815, 6.593], [3.628, 3.622, 5.868], [8.135, 2.38, 7.184], [10.147, 3.12, 10.622], [0.884, 2.815, 6.452], [3.536, 6.479, 7.73], [10.134, 1.192, 9.026], [1.424, 10.497, 6.531], [8.848, 4.271, 8.697], [2.868, 0.084, 5.795], [5.616, 8.594, 6.289], [8.652, 4.542, 11.839], [0.703, 9.109, 6.212], [1.884, 7.49, 14.054], [1.413, 2.227, 13.679], [4.803, 10.292, 9.951], [10.112, 3.799, 6.363], [3.986, 2.863, 9.875], [3.525, 6.506, 9.3], [1.507, 2.741, 7.968], [4.754, 6.135, 10.177], [8.327, 8.854, 12.296], [4.527, 10.364, 11.571], [2.697, 6.737, 16.519], [4.438, 8.841, 17.797], [1.416, 1.01, 17.017], [10.077, 0.548, 21.137], [8.33, 9.932, 20.85], [9.949, 3.276, 18.405], [6.578, 9.61, 22.662], [8.328, 7.208, 20.658], [8.325, 1.958, 20.65], [1.242, 6.978, 18.168], [1.457, 8.941, 17.908], [3.122, 3.365, 18.471], [4.827, 8.462, 22.239], [10.094, 6.098, 19.04], [6.885, 8.869, 15.668], [1.326, 8.464, 22.242], [1.326, 4.686, 20.852], [4.806, 0.734, 16.966], [4.826, 9.933, 20.847], [8.326, 3.209, 22.236], [8.015, 3.227, 16.858], [8.327, 4.683, 20.85], [8.084, 5.831, 16.855], [9.798, 4.403, 16.577], [3.078, 1.917, 22.606], [3.081, 7.168, 22.615], [10.104, 0.812, 18.986], [6.577, 5.797, 21.141], [5.157, 5.955, 16.863], [10.209, 10.177, 17.216], [3.108, 0.822, 19.027], [4.824, 4.685, 20.851], [6.574, 7.169, 22.61], [6.576, 1.917, 22.604], [0.218, 6.227, 16.509], [9.364, 3.941, 14.659], [4.823, 7.21, 20.655], [6.508, 3.2, 18.918], [4.824, 1.959, 20.65], [10.073, 1.916, 22.609], [1.326, 9.934, 20.849], [3.076, 0.548, 21.135], [1.323, 7.212, 20.66], [8.278, 0.434, 17.141], [8.268, 1.994, 18.51], [8.328, 8.462, 22.241], [3.207, 4.587, 16.591], [3.075, 9.61, 22.662], [1.323, 1.961, 20.652], [4.825, 3.209, 22.236], [10.078, 9.608, 22.666], [10.074, 7.166, 22.618], [8.345, 7.075, 18.498], [10.076, 5.799, 21.144], [1.302, 2.4, 18.489], [1.325, 3.212, 22.238], [6.578, 0.546, 21.134], [3.075, 5.8, 21.143], [6.419, 9.905, 17.281], [9.456, 8.366, 17.525], [3.042, 6.189, 18.926], [6.515, 0.711, 18.994], [6.551, 4.488, 17.421], [4.903, 7.102, 18.529], [4.779, 2.122, 18.507], [6.576, 4.358, 22.664], [6.582, 5.869, 19.03], [6.748, 8.334, 18.504], [4.343, 7.115, 14.488], [0.052, 9.933, 15.275], [10.076, 4.357, 22.666], [3.023, 10.187, 17.308], [3.075, 4.358, 22.666], [2.804, 4.361, 14.626], [8.786, 6.241, 13.728], [4.925, 3.44, 16.765], [6.597, 6.963, 14.723], [3.021, 9.286, 15.459], [1.726, 10.496, 13.621], [10.19, 7.751, 14.695], [3.57, 6.942, 12.187], [1.312, 3.847, 16.868], [2.746, 3.731, 12.022]]}, "structure_after_r2SCAN": {"cell_angstrom": [10.5, 10.5, 28.0], "elements": "O Si O O O O Si O O O Si O O Si O O Si Si Si O O Si O O O Si Si O Si O O O Si O O Si Si O O Si O Si O Si O O O O Si Si O O Si O O Si O O Si O O O O O O O Si O O O Si O O O Hf O O O O O Hf O O Hf O O Hf O O O Hf O O O Hf O O O Hf O Hf O O O O O O O O O O O Hf O O Hf Hf Hf O O Hf O O Hf Hf Hf Hf Hf Hf Hf O O O Hf Hf Hf O O O O O O Hf O O O O Pr O Pr Pr Pr O O", "tags": "0100100010110011011101001011001101001001100010000001001000010111011011111122122211121122122121122121112221121222221121222221212221111111211112121111111111", "positions_angstrom": [[7.891, 5.193, 6.473], [9.448, 1.708, 10.369], [6.822, 0.282, 8.202], [1.609, 0.13, 8.153], [1.884, 1.553, 10.427], [0.536, 1.276, 6.031], [8.693, 3.921, 7.137], [8.406, 7.182, 8.174], [0.458, 8.959, 12.25], [0.491, 7.145, 8.066], [9.307, 4.502, 10.27], [7.898, 1.881, 9.98], [2.058, 3.404, 5.523], [9.74, 7.282, 9.112], [9.802, 6.053, 10.202], [6.909, 8.826, 10.137], [4.563, 2.6, 8.411], [9.254, 4.581, 13.194], [1.678, 3.679, 13.352], [0.404, 4.717, 12.99], [5.439, 8.671, 7.906], [9.698, 9.374, 11.382], [3.94, 5.146, 5.384], [1.858, 6.798, 5.793], [2.273, 6.56, 10.147], [4.308, 0.776, 6.082], [2.868, 7.387, 14.932], [9.616, 0.517, 11.446], [6.03, 9.64, 9.056], [7.02, 7.79, 6.0], [6.041, 10.133, 12.233], [3.967, 1.378, 12.004], [7.302, 1.797, 8.468], [9.748, 8.698, 9.908], [4.41, 7.724, 5.638], [0.564, 7.515, 6.47], [6.837, 8.764, 11.782], [9.622, 7.086, 5.842], [4.414, 2.258, 5.334], [3.089, 2.43, 11.12], [3.466, 9.369, 12.11], [1.221, 1.483, 8.955], [6.127, 2.892, 8.509], [3.434, 6.524, 6.12], [6.093, 7.494, 12.382], [3.928, 3.719, 7.457], [5.436, 10.142, 5.725], [4.317, 1.161, 7.674], [8.194, 6.815, 6.593], [3.628, 3.622, 5.868], [8.135, 2.38, 7.184], [10.215, 3.146, 10.565], [0.884, 2.815, 6.452], [3.536, 6.479, 7.73], [10.132, 1.197, 9.015], [1.424, 10.497, 6.531], [8.848, 4.271, 8.697], [2.868, 0.084, 5.795], [5.616, 8.594, 6.289], [8.508, 4.359, 11.715], [0.703, 9.109, 6.212], [1.89, 7.141, 13.672], [1.251, 2.148, 13.49], [4.825, 10.31, 9.959], [10.112, 3.799, 6.363], [3.958, 2.891, 9.858], [3.523, 6.233, 9.277], [1.507, 2.741, 7.968], [4.831, 6.046, 10.094], [8.41, 8.803, 12.235], [4.571, 10.409, 11.583], [2.447, 6.541, 16.258], [4.253, 8.554, 17.472], [1.212, 0.751, 16.699], [9.842, 0.191, 20.849], [8.094, 9.575, 20.562], [9.708, 2.945, 18.165], [6.342, 9.253, 22.374], [8.093, 6.851, 20.37], [8.09, 1.602, 20.362], [0.911, 6.741, 17.822], [1.322, 8.688, 17.643], [2.905, 3.029, 18.273], [4.591, 8.105, 21.951], [9.837, 5.641, 18.689], [6.823, 8.636, 15.431], [1.091, 8.107, 21.954], [1.091, 4.329, 20.564], [4.609, 0.458, 16.666], [4.591, 9.576, 20.559], [8.091, 2.852, 21.948], [7.804, 2.961, 16.624], [8.092, 4.326, 20.562], [7.816, 5.574, 16.614], [9.57, 4.226, 16.436], [2.843, 1.56, 22.318], [2.846, 6.811, 22.327], [9.923, 0.505, 18.705], [6.342, 5.44, 20.853], [4.934, 5.668, 16.623], [10.033, 9.847, 16.964], [2.895, 0.49, 18.75], [4.589, 4.328, 20.563], [6.338, 6.812, 22.322], [6.341, 1.56, 22.316], [-0.089, 6.109, 16.136], [9.175, 3.666, 14.519], [4.588, 6.853, 20.367], [6.297, 2.867, 18.68], [4.589, 1.602, 20.362], [9.838, 1.559, 22.321], [1.091, 9.577, 20.562], [2.841, 0.191, 20.847], [1.088, 6.855, 20.372], [8.102, 0.109, 16.891], [8.063, 1.671, 18.228], [8.093, 8.105, 21.953], [3.011, 4.398, 16.544], [2.84, 9.253, 22.374], [1.088, 1.604, 20.364], [4.59, 2.852, 21.948], [9.843, 9.252, 22.378], [9.839, 6.81, 22.33], [8.117, 6.775, 18.273], [9.841, 5.442, 20.856], [1.067, 2.104, 18.235], [1.09, 2.855, 21.95], [6.343, 0.189, 20.846], [2.84, 5.443, 20.855], [6.202, 9.616, 17.004], [9.432, 8.088, 17.683], [2.81, 5.833, 18.576], [6.291, 0.373, 18.714], [6.32, 4.164, 17.199], [4.671, 6.826, 18.261], [4.565, 1.801, 18.241], [6.341, 4.001, 22.376], [6.332, 5.556, 18.775], [6.528, 8.018, 18.204], [4.265, 6.901, 14.331], [-0.098, 9.524, 15.043], [9.841, 4.0, 22.378], [2.826, 9.903, 17.038], [2.839, 4.001, 22.378], [2.601, 4.207, 14.584], [8.547, 5.985, 13.615], [4.69, 3.159, 16.57], [6.491, 6.66, 14.646], [2.816, 9.025, 15.167], [1.63, 10.437, 13.566], [10.194, 7.47, 14.073], [3.693, 7.032, 12.03], [1.068, 3.762, 16.806], [2.651, 3.724, 11.978]]}, "notes_on_the_results": {"known_limit": "Where our DFT code holds a lanthanide's 4f shell in the core, it uses pslibrary's PAW files with an added f projector. That projector was set by agreement with VASP, so a repeat in VASP isn't wholly independent. "}, "run_times": ["melt and quench of 2 cells with the learned potential PET-MAD, 64 runs (154 atoms): 2,975 to 7,373 s each on 4 vCPUs (AMD EPYC, Intel Xeon).", "r²SCAN relaxation in our DFT code, 128 runs (154 atoms): 126 to 710 s each on 16 vCPUs (AMD EPYC, Intel Xeon).", "HSE06 single point in our DFT code, 4 runs (154 atoms): 412 to 942 s each on 16 vCPUs (AMD EPYC, Intel Xeon)."]}